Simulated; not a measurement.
{"formula": "SrBi2O6", "space_group": "P-31m", "property": "an insulator's quasiparticle gap, as photoemission measures it", "method": {"name": "G₀W₀, starting from the crystal as relaxed in r²SCAN", "program": "dft", "settings": {"start": "HSE06"}, "as_run": ["G₀W₀ from HSE06, by the DFT code, on the structure that r²SCAN relaxed in the DFT code, with the screening's full dependence on frequency and without spin–orbit coupling or phonons."], "by_quantity": ["band gap, least direct gap: G₀W₀ from HSE06"], "in_general": "One step of many-body perturbation theory corrects a starting functional's band edges for screened exchange and correlation. Excitons, phonons and spin–orbit coupling, which usually lower absorption edges, are left out. Started from r²SCAN it averaged 0.1 eV above 24 simple solids' measured gaps, and started from HSE06 0.3, scattering by 0.2. From r²SCAN, shallow filled d levels left gaps too narrow, by 1.4 eV in CuCl and 0.5 in ZnO, probably partly because our basis is incomplete. The DFT code calculates the quasiparticle levels. Our own scripts extrapolate them in plane waves and k-points, interpolate the corrections onto the crystal's denser bands, and for heavy atoms may estimate spin–orbit coupling from its effect in r²SCAN."}, "notes": ["G₀W₀ from HSE06, by the DFT code, on the structure that r²SCAN relaxed in the DFT code, with the screening's full dependence on frequency and without spin–orbit coupling or phonons."], "caution": "Some of these results are doubtful; see the notes after them.", "values": {"band_gap_by_G₀W₀_from_HSE06_in_eV": 3.6, "least_direct_gap_by_G₀W₀_from_HSE06_in_eV": 3.78, "excess_of_the_least_direct_gap_over_the_band_gap_by_G₀W₀_from_HSE06_in_eV": 0.18}, "structure": {"cell": {"a": 5.571, "c": 5.369}, "sites": [["Sr", "1a", 0, 0, 0], ["Bi", "2d", "1/3", "2/3", 0.5], ["O", "6k", 0.3706, 0, 0.2831]], "relaxed_in": "r²SCAN", "starting_structure": "a measured one from the Crystallography Open Database"}, "notes_on_the_results": {"notes": ["Band gap by G₀W₀: 3.60 eV, indirect, from a point near k = (0.33, 0.33, 0.2) to Γ. The least direct gap is 3.78 eV, at Γ. Here k is in the reciprocal axes of the conventional cell.", "In HSE06, G₀W₀'s two edge states lie 2.77 eV apart. With bare exact exchange in place of HSE06's exchange and correlation they would lie 10.2 eV apart, so screening takes back 6.6 eV. The quasiparticles' weights Z are 0.75 at the top and 0.82 at the bottom.", "Convergence: 36 k-points, with the screening and the empty bands cut off at 100 eV, give an unconverged 3.46 eV. Extrapolating the mesh, from 24 and 36 points, changes that by 0.00 eV. Extrapolating the basis, by runs with harder PAW files and cutoffs of up to 260 eV on a coarser mesh, from r²SCAN, and by a remainder that is fitted to higher cutoffs in small cells, changes it by +0.14 eV. An edge lies between the mesh's points, where the correction is interpolated. The numerical error is about ±0.06 eV, mostly from the basis.", "Spin–orbit coupling widens r²SCAN's gap by 0.03 eV."], "on_the_method": {"caveats": ["An edge lies between the mesh's points, where the correction is interpolated. The numerical error is about ±0.06 eV, mostly from the basis."], "uncertainty_of_the_calculation": {"band gap": "0.06 eV"}}}, "run_times": {"this_calculation": ["G₀W₀@HSE06 quasiparticle energies with their ground state, 2 runs (9 atoms, 366 bands, 100 eV screening cutoff): 32 s (24 k-points) and 40 s (36 k-points) on 4 vCPUs (AMD EPYC).", "G₀W₀@r²SCAN quasiparticle energies with their ground state, 4 runs (9 atoms, 3 k-points): from 7 s (366 bands, 100 eV screening cutoff) to 24 s (1,420 bands, 260 eV screening cutoff) on 4 vCPUs, summing to 55 s.", "r²SCAN single point with band energies (9 atoms, 80 k-points, bands at 11 k-points): 6 s on 4 vCPUs (Intel Xeon 6975P-C).", "r²SCAN+SOC single point with band energies (9 atoms, 80 k-points, with a search for the band edges over many further k-points): 10 s on 16 vCPUs (AMD EPYC).", "Together these used 12 vCPU-minutes."]}}